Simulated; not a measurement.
{"formula": "Rh2CrGa", "space_group": "I4/mmm", "property": "optical response and colour of a metal", "method": {"name": "r²SCAN", "program": "dft", "known_error": "In our tests on 21 metals, its reflectance near 633 nm missed the measured one by 4 percentage points in the median, but by 19 to 28 in copper, TiN and AuAl₂, and in an earlier test by 38 in VN."}, "notes": ["The spectrum is that of independent particles, without local fields or spin–orbit coupling. The free electrons' damping isn't calculated, but taken as 0.1 eV. The transitions between bands are smeared by 0.1 eV, and their lifetimes, which would smooth peaks and dips, are left out.", "A reflectance is a flat surface's at normal incidence, and the colour is that of its mirror reflection in daylight. They and ε are means over polarisations. The film is free-standing and has that mean ε, and the sunlight is AM1.5G. The sphere is far smaller than the wavelength, and a value for a range is a mean over photon energy.", "These are the figures of the magnetic order that is given, and can change much with that order. The plasma energy and colour can be far off if the moments are false. Its magnetic order, with its orbitals, has less symmetry than the structure, and so adds to any difference between polarisations. Domains, or warmth, would average that part out.", "The lowest plasmon is taken as the first energy at which ε₁ rises through zero with an ε₂ under 2, or under 5 if that zero is sharp. The strongest peak of energy loss can lie far higher. Over 8 eV ε₁ often grazes zero, so the plasmon can be many eV wide, and another zero could have counted. Its energy hasn't been tested against measurement.", "The remaining notes are on the crystal's structure and ground state.", "r²SCAN can give a metal moments that are too large, or that the real one lacks, and can choose the wrong order."], "structure": {"cell": {"a": 4.076, "c": 6.538}, "sites": [["Rh", "4d", 0, 0.5, 0.25], ["Cr", "2a", 0, 0, 0], ["Ga", "2b", 0, 0, 0.5]], "relaxed_in": "r²SCAN", "starting_structure": "a calculated one from the Open Quantum Materials Database"}, "values": {"unscreened_plasma_energy_of_free_electrons_eV": 2.38, "polarisation_of_plasmon_and_onset": "along c", "lowest_plasmon_eV": 12.86, "interband_onset_eV": null, "reflectance_percent": {"450 nm": 53, "550 nm": 60, "633 nm": 62, "650 nm": 62}, "permittivity_at_633_nm": {"ε1": 0.43, "ε2": 36}, "interband_ε2": {"0.5 eV": 43, "0.75 eV": 38, "1 eV": 39, "1.25 eV": 43, "1.5 eV": 34, "2 eV": 34, "3 eV": 16, "5 eV": 8.9}, "colour_CIELAB": {"L*": 82, "a*": -2, "b*": 7, "C*": 7}, "sunlight_absorbed_by_an_opaque_piece_percent": 40, "daylight_through_a_10_nm_film_percent": 15, "width_of_hyperbolic_range_eV": null, "absorption_of_a_small_sphere_in_water_um2_per_um3": {"400 to 700 nm": 12, "700 to 1350 nm": 3.2}, "mean_interband_ε2_from_800_to_2500_nm": 39}, "ground_state": {"method": "r²SCAN", "program": "dft", "energy_above_hull_meV_per_atom": 0, "magnetic_order": "antiferromagnetic"}, "notes_on_the_results": {"notes": ["The free electrons' plasma energy is 2.38 eV (1.7 across c and 3.4 along c). The plasmon is given for light polarised along c, where the crystal conducts best. That polarisation's ε₁ first rises through zero at 0.77 eV, but with an ε₂ of 50 that is too damped to count as a plasmon. The lowest zero that is sharp, or has little loss, is the plasmon at 12.86 eV.", "For light polarised along c, the ε₂ of the transitions between bands is already over 1 at 0.3 eV, the lowest energy that is looked at, so no onset is given. A clear window, in which it stays under 1 just above the plasmon, is looked for only where the plasmon lies under 5 eV.", "At 633 nm, by axis, ε is 2.7 + 36i across c and −4.2 + 34i along c. Depending on the polarisation, it reflects 62% across c and 64% along c, a contrast of 3 points by the unrounded values.", "The absorption of a small sphere of it in water has no strong, clear peak between 0.5 and 5 eV, but rises to 59 μm² per μm³ by 5 eV. The sphere's plasmon needs ε₁ near −3.5 and a small ε₂.", "From 2.60 eV to 3.61 eV, ε₁ is negative for one polarisation and positive for another, and that is the widest of several such stretches. But to count as hyperbolic it has to be larger in size than ε₂ in both, and no such range is 0.05 eV wide. Within that stretch it comes nearest at 2.89 eV, where ε is −0.76 + 17i across c and 0.87 + 15i along c.", "The order of its spins splits polarisations that the structure makes alike, so its contrast between polarisations and any hyperbolic range may owe something to that order, and aren't given as values."]}, "run_times": {"this_property": ["r²SCAN single point with independent-particle optics (8 atoms, 2,304 k-points, 1,152-point k-mesh for the optics, 127 bands, k·p interpolation between the k-points, spin-polarised): 2.6 min on 16 vCPUs (AMD EPYC)."]}}